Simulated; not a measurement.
{"formula": "CaHg3", "space_group": "P6_3/mmc", "property": "plasma frequency and Fermi velocity", "method": {"name": "r²SCAN", "program": "The DFT code and BoltzTraP2 26.3.1", "known_error": "In our tests on 28 metals, its plasma frequencies missed the measured ones by 13% in the median and were mostly too high, most of all in the magnets Fe and FeSn, at 1.7 and 2.6 times the measured."}, "notes": ["BoltzTraP2 interpolated the bands from 616 irreducible k-points. The sums over the Fermi surface are at 300 K, without spin–orbit coupling. The plasma frequency is Drude's, unscreened. All electrons are taken to have one mean free path λ, which isn't calculated. Correlations that make electrons heavier are left out."], "structure": {"cell": {"a": 6.701, "c": 5.05}, "sites": [["Ca", "2c", "1/3", "2/3", 0.25], ["Hg", "6h", 0.8381, 0.6762, 0.25]], "relaxed_in": "r²SCAN", "starting_structure": "a calculated one from the Materials Project"}, "values": {"plasma_frequency_eV": 5.72, "rms_fermi_velocity_1e5_m_per_s": 8.59, "resistivity_times_mean_free_path_1e-16_ohm_m2": 13.6, "lowest_plasma_frequency_eV": 5.66, "highest_plasma_frequency_eV": 5.84, "resistivity_times_mean_free_path_along_best_axis_1e-16_ohm_m2": 12.7, "resistivity_times_mean_free_path_along_worst_axis_1e-16_ohm_m2": 14.1}, "ground_state": {"method": "r²SCAN", "program": "dft", "energy_above_hull_meV_per_atom": 0, "magnetic_order": "none"}, "notes_on_the_results": {"notes": ["The plasma frequency is 5.66 eV in the ab plane and 5.84 along c, with a root mean square of 5.72. On their own k-mesh, these sums have 0.42 states per eV and atom at the Fermi level.", "The resistivity times λ is 14.1 × 10⁻¹⁶ Ω m² in the ab plane and 12.7 along c, with a harmonic mean of 13.6."]}, "run_times": {"this_property": ["r²SCAN single point with band energies, 2 runs (8 atoms, 288 k-points): 15 s (bands at 40 k-points) and 24 s (bands at 98 k-points) on 4 vCPUs (AMD EPYC).", "r²SCAN single point with band energies, 5 runs (8 atoms, 288 k-points): from 13 s to 22 s (both of those: bands at 320 k-points) on 16 vCPUs (AMD EPYC), summing to 82 s.", "BoltzTraP2, band interpolation and Boltzmann transport, 4 runs (8 atoms, 6 bands): from 10 s (40 irreducible k-points) to 16 s (616 irreducible k-points) on 4 vCPUs (AMD EPYC), summing to 54 s.", "Together these used 28 vCPU-minutes."]}}